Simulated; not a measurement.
{"formula": "CaYCuTe2Se", "space_group": "Cmcm", "property": "Bader charges", "method": {"name": "r²SCAN+rVV10, with Bader's analysis of the density", "program": "our DFT code", "known_error": "In our tests on over 100 crystals, our DFT code's and VASP's mean charges of an element differed by 0.01 e in the median, and by about 0.3 e at most, in perchlorates, where our DFT code's match a calculation with all the electrons."}, "notes": ["A Bader charge is not an oxidation state: in a salt it's usually smaller, and in an alloy it also counts how the atoms share the space.", "Our own script averages the atoms' charges, and gives any maximum of the density on a bond between two like atoms of a non-metal or metalloid to those atoms.", "The values leave out spin–orbit coupling.", "The remaining notes are on the crystal's structure and ground state.", "r²SCAN+rVV10 puts Cu's and Ag's filled d levels too high, so such a compound's gap is typically 0.6 to 1.1 eV too narrow, and can close.", "With spin–orbit coupling a gap in r²SCAN+rVV10 is usually too narrow, so it needn't be nearer the real one than the gap without."], "values": {"mean_charges_e": {"Ca": 1.5, "Y": 1.86, "Cu": 0.2, "Te": -1.16, "Se": -1.25}, "mean_basin_volumes_Å3": {"Ca": 14.9, "Y": 15.4, "Cu": 15.4, "Te": 39.6, "Se": 30.6}}, "structure": {"cell": {"a": 4.175, "b": 13.958, "c": 10.667}, "sites": [["Ca", "4c", 0, 0.2668, 0.25], ["Y", "4a", 0, 0, 0], ["Cu", "4c", 0, 0.5219, 0.25], ["Te", "8f", 0, 0.3513, 0.5694], ["Se", "4c", 0, 0.9219, 0.25]], "relaxed_in": "r²SCAN+rVV10", "starting_structure": "a calculated one from the Open Quantum Materials Database"}, "ground_state": {"method": "r²SCAN+rVV10", "program": "our DFT code", "energy_above_hull_meV_per_atom": 36, "magnetic_order": "none"}, "run_times": {"this_property": ["Our DFT code, r²SCAN+rVV10 single point with Bader charges (12 atoms, 144 k-points): 50 s on 4 vCPUs (AMD EPYC)."]}}